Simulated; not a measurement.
{"formula": "NH4NiPO4·H2O", "space_group": "Pmn2_1", "property": "electronic permittivity and Born charges", "method": {"name": "HSE06 perturbation theory, with the ions held, on the structure from r²SCAN+U+rVV10 (U = 2.4 eV on Ni), in its magnetic order and averaged over that order's domains", "program": "dft", "known_error": "In our tests of HSE06 on 15 magnetic insulators, beside four in which it gave no value or didn't finish, the electronic permittivity was typically 6% from the measured one, and no crystal's mean error was much over 10%, except in two compounds of Eu, whose values were 20 and 51% too high, but no tested crystal was molecular or hydrogen-bonded or was made of layers or chains."}, "notes": ["The indices and the reflectance, at normal incidence, hold well below the gap and above the vibrations, and the polarisability is by Clausius and Mossotti's relation. A single permittivity is a mean over directions, and the single index and the reflectance follow from the mean electronic permittivity. The principal indices are listed lowest first, and the birefringence is their spread.", "Tensors have x along a and y in the plane of a and b, and a Born tensor is that of the atom at its site's listed position, with a row for each direction of the field. An element's sites are numbered in the structure's order.", "The structure's stability wasn't tested in HSE06.", "The remaining notes are on the crystal's structure and ground state.", "In our tests on oxides of divalent Mn or Ni, the gap in r²SCAN with a U was mostly too narrow, by up to 1.8 eV.", "r²SCAN+U+rVV10 can choose the wrong magnetic order, or give one to a crystal that really has none."], "caution": "The crystal's structure or ground state is in some doubt; see the notes after the results.", "structure": {"cell": {"a": 5.536, "b": 8.746, "c": 4.696}, "sites": [["N", "2a", 0, 0.0282, 0], ["H", "2a", 0, 0.9563, 0.1771], ["H", "2a", 0, 0.9626, 0.8138], ["H", "4b", 0.1402, 0.3115, 0.5565], ["H", "4b", 0.1532, 0.0946, 0.0053], ["Ni", "2a", 0, 0.4803, 0.1411], ["P", "2a", 0, 0.6911, 0.5668], ["O", "2a", 0, 0.2971, 0.4328], ["O", "2a", 0, 0.6671, 0.8869], ["O", "2a", 0, 0.8637, 0.5033], ["O", "4b", 0.2218, 0.6139, 0.4192]], "relaxed_in": "r²SCAN+U+rVV10 (U = 2.4 eV on Ni)", "starting_structure": "a calculated one from the Materials Project"}, "values": {"electronic_permittivity": 2.66, "refractive_index": 1.63, "principal_refractive_indices": [1.602, 1.633, 1.654], "birefringence": 0.053, "reflectance_below_the_gap": 0.057, "electronic_polarisability_Å3_per_formula_unit": 9.66, "electronic_permittivity_tensor": [[2.67, 0, 0], [0, 2.57, 0], [0, 0, 2.74]], "born_charges_e": [{"site": "N", "mean": -0.84, "tensor": [[-0.74, 0, 0], [0, -0.83, -0.05], [0, 0, -0.94]]}, {"site": "H1", "mean": 0.62, "tensor": [[0.23, 0, 0], [0, 0.66, -0.57], [0, -0.46, 0.96]]}, {"site": "H2", "mean": 0.62, "tensor": [[0.21, 0, 0], [0, 0.7, 0.64], [0, 0.48, 0.93]]}, {"site": "H3", "mean": 0.58, "tensor": [[0.73, 0.07, 0.17], [0.03, 0.36, 0.03], [0.13, 0.09, 0.66]]}, {"site": "H4", "mean": 0.48, "tensor": [[0.79, 0.24, 0.01], [0.31, 0.42, 0.01], [0.02, 0, 0.24]]}, {"site": "Ni", "mean": 2.02, "tensor": [[2.09, 0, 0], [0, 1.73, 0.08], [0, 0.03, 2.24]]}, {"site": "P", "mean": 3.45, "tensor": [[3.19, 0, 0], [0, 3.66, -0.03], [0, 0.22, 3.51]]}, {"site": "O1", "mean": -1.05, "tensor": [[-1.15, 0, 0], [0, -0.94, 0.17], [0, 0.16, -1.05]]}, {"site": "O2", "mean": -1.64, "tensor": [[-1.2, 0, 0], [0, -1.28, 0.44], [0, 0.42, -2.45]]}, {"site": "O3", "mean": -1.89, "tensor": [[-1.46, 0, 0], [0, -2.56, 0.21], [0, 0.14, -1.66]]}, {"site": "O4", "mean": -1.71, "tensor": [[-2.11, 0.41, 0.16], [0.36, -1.35, -0.23], [0.09, -0.27, -1.67]]}]}, "ground_state": {"method": "r²SCAN+U+rVV10", "program": "dft", "energy_above_hull_meV_per_atom": 0, "magnetic_order": "antiferromagnetic"}, "notes_on_the_results": {"notes": ["Light that passes straight through the layers has indices of 1.633 and 1.654, which differ by 0.021.", "The remaining notes are on the crystal's structure and ground state.", "In a separate calculation of its elastic constants at 0 K, a strain lowered the structure's energy, so it came out mechanically unstable. These values are for it undistorted."]}, "run_times": {"this_property": ["HSE06 single point (56 atoms, 9 k-points, spin-polarised): 46 s on 16 vCPUs (AMD EPYC).", "HSE06 DFPT permittivity and Born charges with their ground state (56 atoms, 9 k-points, further k-points of its own for the field's response, spin-polarised): 4.2 min on 32 vCPUs (AMD EPYC).", "Together these used 2.4 vCPU-hours."]}}